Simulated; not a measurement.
{"formula": "CaCrNiP2", "space_group": "I-4m2", "property": "Bader charges", "method": {"name": "r²SCAN, with Bader's analysis of the density", "program": "our DFT code", "known_error": "In our tests on over 100 crystals, our DFT code's and VASP's mean charges of an element differed by 0.01 e in the median, and by about 0.3 e at most, in perchlorates, where our DFT code's match a calculation with all the electrons."}, "notes": ["A Bader charge is not an oxidation state: in a salt it's usually smaller, and in an alloy it also counts how the atoms share the space.", "Our own script averages the atoms' charges, and gives any maximum of the density on a bond between two like atoms of a non-metal or metalloid to those atoms.", "Electrons between the atoms, as in an electride, count as an atom's unless the density has a maximum there.", "The remaining notes are on the crystal's structure and ground state.", "r²SCAN puts the magnetic metals Cr, Fe and Co too low in energy beside many of their compounds, so one that has been made can seem unstable, most of all where that element is among its competing phases.", "r²SCAN can give a metal moments that are too large, or that the real one lacks, and can choose the wrong order."], "values": {"mean_charges_e": {"Ca": 1.45, "Cr": 0.9, "Ni": -0.02, "P": -1.17}, "mean_basin_volumes_Å3": {"Ca": 13.6, "Cr": 10.8, "Ni": 12.7, "P": 22.3}}, "structure": {"cell": {"a": 3.774, "c": 11.475}, "sites": [["Ca", "2a", 0, 0, 0], ["Cr", "2c", 0, 0.5, 0.25], ["Ni", "2d", 0, 0.5, 0.75], ["P", "4e", 0, 0, 0.3625]], "relaxed_in": "r²SCAN", "starting_structure": "a calculated one from the Alexandria database"}, "ground_state": {"method": "r²SCAN", "program": "our DFT code", "energy_above_hull_meV_per_atom": 34, "magnetic_order": "ferrimagnetic"}, "run_times": {"this_property": ["Our DFT code, r²SCAN single point with Bader charges (5 atoms, 1,568 k-points, spin-polarised): 87 s on 4 vCPUs (AMD EPYC)."]}}